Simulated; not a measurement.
{"formula": "NiSi64", "space_group": "P-43m", "property": "piezoelectric response", "method": {"name": "r²SCAN, from the Berry phases and stresses of strained cells, the Born charges and the vibrations at Γ, at 0 K", "program": "dft", "known_error": "In our tests of r²SCAN on three crystals like wurtzite, d₃₃ was 2 to 20% from the measured one, and a soft crystal's coefficients, or those whose electrons' and atoms' parts largely cancel, can be much further off."}, "notes": ["But for a few atoms, the crystal's cell is nearly 32 copies of a smaller one. The smaller cell's bands and phonon branches are folded into this one's zone, so a gap may be direct, or a state or mode lie at Γ, only by that folding.", "The remaining notes are on the crystal's structure and ground state.", "In an intermetallic compound, boride, carbide or silicide of a transition metal, the gap in r²SCAN can be too wide as well as too narrow."], "values": {"largest_longitudinal_e_C_per_m2": null, "largest_longitudinal_d_pC_per_N": null, "largest_shear_d_pC_per_N": null, "size_of_hydrostatic_d_pC_per_N": null, "largest_longitudinal_g_mV_m_per_N": null, "largest_thickness_coupling_k2_percent": null, "largest_shear_thickness_coupling_k2_percent": null, "largest_clamped_film_e31f_C_per_m2": null, "largest_harvesting_figure_GPa": null, "e_C_per_m2": null, "d_pC_per_N": null}, "structure": {"cell": {"a": 10.888}, "sites": [["Ni", "1a", 0, 0, 0], ["Si", "4e", 0.1268, 0.1268, 0.1268], ["Si", "4e", 0.2513, 0.2513, 0.2513], ["Si", "4e", 0.625, 0.625, 0.625], ["Si", "4e", 0.7499, 0.7499, 0.7499], ["Si", "6f", 0.2493, 0, 0], ["Si", "6g", 0.2501, 0.5, 0.5], ["Si", "12h", 0.2496, 0.5, 0], ["Si", "12i", 0.125, 0.125, 0.6256], ["Si", "12i", 0.3753, 0.3753, 0.1247]], "relaxed_in": "r²SCAN", "starting_structure": "a calculated one from the Open Quantum Materials Database"}, "ground_state": {"method": "r²SCAN", "program": "dft", "energy_above_hull_meV_per_atom": 30, "magnetic_order": "none"}, "notes_on_the_results": {"notes": ["No reliable coefficients were found. A vibration at Γ is imaginary, at 39i cm⁻¹, so in r²SCAN the crystal would distort, unless zero-point motion or heat holds it. The response to a strain is given only at a minimum. That vibration's kinetic energy is 81% Ni and 19% Si. Moving the atoms along the vibration at 39i cm⁻¹ would lower the space group to R3m or Cmm2, or further, depending on how its components are combined."]}, "run_times": {"this_property": ["r²SCAN DFPT Γ-point phonons, permittivity and Born charges with their ground state (65 atoms, 32 k-points, further k-points of its own for the field's response): 4.1 min on 16 vCPUs (AMD EPYC).", "r²SCAN DFPT Γ-point phonons with their ground state (65 atoms, 128 k-points): 18 min on 16 vCPUs (Intel Xeon).", "Together these used 5.8 vCPU-hours."]}}